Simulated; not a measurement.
{"formula": "AlOCl", "space_group": "Pmmn", "property": "relaxed structure and formation energy", "method": {"name": "r²SCAN+rVV10", "program": "dft", "known_error": "On layered crystals in our tests, it missed measured formation enthalpies by 0.08 eV per atom and volumes by 1.9% on average. Its competing phases and elements may have used any of our builds. Put on one zero, their energies agreed within 0.13 meV per atom in nine of ten, but about one magnetic run in fifty ended in another state."}, "notes": ["A learned potential took the relaxation's first steps, and DFT finished it. No distortion of lower symmetry was looked for, except any that an order of spins or orbitals brings, so the crystal may be unstable against one.", "The hull is built from a list of measured and predicted phases of these elements, in the same method. Most of those were relaxed by a learned potential and then loosely by DFT, which in a few left the potential's cell as it was.", "The formation energy is relative to fcc Al, O₂ molecules and Cl₂ molecules.", "The gap in r²SCAN+rVV10 is typically 20 to 30% too narrow, by our tests."], "structure": {"origin_choice": 2, "cell": {"a": 3.142, "b": 3.612, "c": 7.787}, "sites": [["Al", "2a", 0.25, 0.25, 0.1056], ["O", "2b", 0.25, 0.75, 0.0496], ["Cl", "2b", 0.25, 0.75, 0.6797]], "relaxed_in": "r²SCAN+rVV10", "before_relaxation": {"source": "a calculated one from the Materials Project", "space_group": "Pmmn", "origin_choice": 2, "cell": {"a": 3.141, "b": 3.619, "c": 7.926}, "sites": [["Al", "2a", 0.25, 0.25, 0.1036], ["O", "2b", 0.25, 0.75, 0.0486], ["Cl", "2b", 0.25, 0.75, 0.6856]]}}, "values": {"formation_energy_eV_per_atom": -2.691, "energy_above_hull_meV_per_atom": 5, "cohesive_energy_eV_per_atom": 5.33, "band_gap_eV": 6.64, "gap_is_direct": false, "least_direct_gap_eV": 6.89, "density_g_per_cm3": 2.95, "volume_Å3_per_atom": 14.73, "magnetic_order": "none", "dimensions_of_bonding": 2, "is_polar": false, "nearest_neighbours_Å": {"Al–O": 1.86, "Al–Cl": 2.29}, "neighbours": {"Al": "4 O (2 at 1.86 and 2 at 1.98 Å) and 2 Cl at 2.29 Å [AlO₄Cl₂ octahedron, angles 82 to 105°]", "O": "4 Al (2 at 1.86 and 2 at 1.98 Å)", "Cl": "2 Al at 2.29 Å (86° apart)"}, "shortest_distances_of_other_pairs_Å": {"Al–Al": 2.9}, "lowest_mixture_of_other_formulas": [{"formula": "Al2O3", "space_group": "R-3c", "share_of_atoms": 0.556, "formation_energy_eV_per_atom": -3.369, "structure_is_from": "the Materials Project"}, {"formula": "AlCl3", "space_group": "C2/m", "share_of_atoms": 0.444, "formation_energy_eV_per_atom": -1.856, "structure_is_from": "the Materials Project"}], "energy_above_that_mixture_meV_per_atom": 5}, "measured": ["Measured: density 2.6 g/cm³ (powder, X-ray density, X-ray diffraction).", "Measured: formation enthalpy -794.8 kJ/mol (powder, 298 K, solution calorimetry).", "Measured: formation enthalpy -794.8 kJ/mol, or -2.746 eV/atom (powder, 298 K, solution calorimetry).", "Measured: volume 16.71 Å³/atom (diffraction)."], "notes_on_the_results": {"notes": ["Through its 4 O and 2 Cl, Al shares edges with 6 Al, and corners with 2 Al (Al–O–Al 153°).", "The strongest bonds, judged by their lengths, form layers, and the shortest contact between those is Cl–Cl at 3.68 Å.", "An estimate puts this formula's other structure higher. It rests on a stored DFT result in the DFT code's r²SCAN, shifted by a fit to the scale of the DFT code's r²SCAN+rVV10. Only the shift depends on a structure that a learned potential relaxed. The nearest is in space group Pca2_1, and is estimated to lie about 35 meV per atom higher.", "The relaxed crystal is itself among the listed phases, one from the Materials Project, and the Materials Project or the COD lists a sample in its space group.", "No moments survive from a start with parallel spins.", "The band gap is indirect, from a point near k = (0.42, 0, 0.5) to Γ. The least direct gap lies at Γ. Here k is in the reciprocal axes of the conventional cell."]}, "run_times": {"relaxation_and_ground_state": ["r²SCAN+rVV10 single point (6 atoms, 100 k-points, spin-polarised): 9 s on 4 vCPUs (Intel Xeon).", "r²SCAN+rVV10 relaxation (6 atoms, 100 k-points, 9 steps): 15 s on 4 vCPUs (Intel Xeon).", "r²SCAN+rVV10 relaxation (6 atoms, 400 k-points, 2 steps): 5 s on 16 vCPUs (AMD EPYC).", "r²SCAN+rVV10 single point with band energies, 2 runs (6 atoms, 100 k-points): 7 s (bands at 16 k-points) and 9 s (bands at 130 k-points) on 4 vCPUs (Intel Xeon).", "Together these used 4.0 vCPU-minutes."]}}